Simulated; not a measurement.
{"formula": "FeP2O7", "space_group": "P2_1/m", "property": "relaxed structure and formation energy", "method": {"name": "r²SCAN+U (U = 2.5 eV on Fe)", "program": "dft", "known_error": "On oxides and halides with a U in our tests, it missed measured formation enthalpies by 0.03 eV per atom and volumes by 1% on average. Its competing phases and elements may have used any of our builds. Put on one zero, their energies agreed within 0.13 meV per atom in nine of ten, but about one magnetic run in fifty ended in another state."}, "notes": ["The hull is built from a list of measured and predicted phases of these elements, in the same method. Most of those were relaxed by a learned potential and then loosely by DFT, which in a few left the potential's cell as it was.", "The energies of the metals with a U, and of O₂, F₂ and Cl₂, each have a shift that is fitted to measured formation enthalpies.", "The states at the Fermi level are averaged over about 0.1 eV.", "A label such as P1 counts that element's sites, in the structure's order.", "The formation energy is relative to Fe's fitted energy, black P (measured enthalpies usually start from red P or else from white P, which lies higher) and O₂'s fitted energy.", "r²SCAN+U can choose the wrong magnetic order, or give one to a crystal that really has none."], "caution": "Some of these results are doubtful; see the notes after them.", "structure": {"cell": {"a": 6.749, "b": 5.28, "c": 8.37, "beta": 108.99}, "sites": [["Fe", "2e", 0.2041, 0.25, 0.2724], ["P", "2e", 0.1178, 0.25, 0.8408], ["P", "2e", 0.4456, 0.25, 0.6833], ["O", "2e", 0.1371, 0.25, 0.0244], ["O", "2e", 0.2618, 0.25, 0.5215], ["O", "2e", 0.3526, 0.25, 0.8364], ["O", "4f", 0.0126, 0.0138, 0.7485], ["O", "4f", 0.4205, 0.5152, 0.2941]], "relaxed_in": "r²SCAN+U (U = 2.5 eV on Fe)", "before_relaxation": {"source": "a calculated one from the Alexandria database", "space_group": "P2_1/m", "cell": {"a": 6.837, "b": 5.331, "c": 8.503, "beta": 109.15}, "sites": [["Fe", "2e", 0.2087, 0.25, 0.27], ["P", "2e", 0.1147, 0.25, 0.84], ["P", "2e", 0.4446, 0.25, 0.6821], ["O", "2e", 0.1439, 0.25, 0.0241], ["O", "2e", 0.2668, 0.25, 0.5175], ["O", "2e", 0.3457, 0.25, 0.8301], ["O", "4f", 0.0077, 0.0136, 0.7514], ["O", "4f", 0.4232, 0.5146, 0.2913]]}}, "values": {"formation_energy_eV_per_atom": -2.051, "energy_above_hull_meV_per_atom": 105, "band_gap_eV": 0.0, "states_at_fermi_level_per_eV_per_atom": 0.37, "unenhanced_sommerfeld_coefficient_mJ_per_K2_per_mol_of_atoms": 0.88, "density_g_per_cm3": 2.71, "volume_Å3_per_atom": 14.1, "magnetic_order": "ferromagnetic", "kind_of_order_is_decided_in_this_method": false, "net_moment_μB_per_formula_unit": 6.0, "dimensions_of_bonding": 3, "is_polar": false, "nearest_neighbours_Å": {"P–O": 1.5, "Fe–O": 1.98}, "neighbours": {"Fe": "6 O (1 at 1.98 and 5 at 1.99 Å) [FeO₆ octahedron]", "P1 and P2": "4 O at 1.50 to 1.60 Å", "O1, O2, O4 and O5": "1 P at 1.50 to 1.52 Å and 1 Fe at 1.98 to 1.99 Å (P–O–Fe 140 to 172°)", "O3": "2 P at 1.60 Å (132° apart)"}, "lowest_mixture_of_other_formulas": [{"formula": "Fe4(P2O7)3", "space_group": "P2_1/c", "share_of_atoms": 0.517, "formation_energy_eV_per_atom": -2.243, "structure_is_from": "the Materials Project"}, {"formula": "FeP3O9", "space_group": "Cc", "share_of_atoms": 0.433, "formation_energy_eV_per_atom": -2.302, "structure_is_from": "the Materials Project"}, {"formula": "O2", "share_of_atoms": 0.05}], "energy_above_that_mixture_meV_per_atom": 105}, "notes_on_the_results": {"notes": ["DFT reaches this structure both by itself and after a learned potential has taken the relaxation's first steps. No distortion of lower symmetry was looked for, except any that an order of spins or orbitals brings, so the crystal may be unstable against one.", "Through its 6 O, Fe shares corners with 6 P. Through its 4 O, each P shares corners with 3 Fe and 1 P (P–O–P 132°).", "Another structure of this formula, one from the Materials Project in space group P2_1/c, lies 8 meV per atom below the crystal. That structure has a formation energy of −2.059 eV per atom and 13.4 Å³ per atom, and is listed with 40 atoms in its primitive cell. On its own mesh of k-points, that structure's gap is 0.2 eV in r²SCAN+U (a full calculation may find another magnetic order, and a gap that differs by about 1 eV).", "The magnetic order is undecided, since the lowest states are too close to rank with confidence.", "Occupations of the d shells' natural orbitals, out of 1 for each spin, with U = 2.5 eV on Fe: Fe, majority 0.99 × 5 and minority 0.19 × 2, 0.11, 0.10, 0.09.", "The electrons with a U may settle in several states, and this is the lowest that a search found in this cell.", "The crystal comes out as a metal with its U, which suits insulators: a U favours moments, and an order of charges or orbitals that would open a gap can be missed."]}, "run_times": {"relaxation_and_ground_state": ["The learned potential PET-OMat, first guess at the structure, which DFT may not use (20 atoms): 10 s on 4 vCPUs (Intel Xeon).", "r²SCAN+U single point, 8 runs (20 atoms): from 13 s (96 k-points, light settings) to 22 s (36 k-points, spin-polarised) on 4 vCPUs (AMD EPYC), summing to 2.2 min.", "r²SCAN+U single point, 17 runs (spin-polarised): from 12 s (20 atoms, 96 k-points, light settings) to 63 s (40 atoms, 160 k-points) on 16 vCPUs (AMD EPYC), summing to 7.4 min.", "r²SCAN+U search for the lowest filling of the orbitals, 3 runs (20 atoms, 12 k-points, spin-polarised, light settings): 13 to 74 s each on 4 vCPUs (AMD EPYC), summing to 2.6 min.", "r²SCAN+U relaxation, 4 runs (spin-polarised): from 17 s (20 atoms, 54 k-points, 7 steps) to 2.2 min (40 atoms, 75 k-points, 11 steps) on 16 vCPUs (AMD EPYC), summing to 4.2 min.", "r²SCAN+U single point with band energies, 2 runs (20 atoms, 320 k-points, spin-polarised): 23 s (bands at 20 k-points) and 40 s (bands at 234 k-points) on 16 vCPUs (AMD EPYC).", "Together these used 3.7 vCPU-hours."]}}